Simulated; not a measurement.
{"formula": "Y6Se5", "space_group": "C2/m", "property": "band gap", "method": {"name": "HSE06, without phonons or spin–orbit coupling", "program": "dft", "known_error": "In our tests HSE06 closed several narrow gaps, of up to 0.3 eV, and an optical one of 0.75 eV. A zero can also be false where the real crystal has a lower symmetry."}, "notes": ["The calculation keeps the crystal's symmetry, so it could miss a gap that needs orbitals or charges to order, or atoms to pair."], "values": {"band_gap_eV": 0.0}, "structure": {"cell": {"a": 6.959, "b": 12.054, "c": 6.958, "beta": 109.66}, "sites": [["Y", "4i", 0.2543, 0, 0.7513], ["Y", "8j", 0.2447, 0.3355, 0.7441], ["Se", "2a", 0, 0, 0], ["Se", "4g", 0, 0.3286, 0], ["Se", "4h", 0, 0.1651, 0.5]], "relaxed_in": "r²SCAN+rVV10", "starting_structure": "a calculated one from the Alexandria database"}, "ground_state": {"method": "r²SCAN+rVV10", "program": "dft", "energy_above_hull_meV_per_atom": 10, "band_gap_eV": 0.0, "magnetic_order": "none"}, "run_times": {"this_property": ["HSE06 single point with band energies (11 atoms, 4×4×4 k-mesh, bands at 9 k-points): 38 s on 16 vCPUs (AMD EPYC)."]}}